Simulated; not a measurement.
{"formula": "ZnIn", "space_group": "P2_1/m", "property": "optical response and colour of a metal", "method": {"name": "r²SCAN", "program": "dft", "known_error": "In our tests on 21 metals, its reflectance near 633 nm missed the measured one by 4 percentage points in the median, but by 19 to 28 in copper, TiN and AuAl₂, and in an earlier test by 38 in VN."}, "notes": ["The spectrum is that of independent particles, without local fields or spin–orbit coupling. The free electrons' damping isn't calculated, but taken as 0.1 eV. The transitions between bands are smeared by 0.1 eV, and their lifetimes, which would smooth peaks and dips, are left out.", "A reflectance is a flat surface's at normal incidence, and the colour is that of its mirror reflection in daylight. They and ε are means over polarisations. The film is free-standing and has that mean ε, and the sunlight is AM1.5G. The sphere is far smaller than the wavelength, and a value for a range is a mean over photon energy.", "The lowest plasmon is taken as the first energy at which ε₁ rises through zero with an ε₂ under 2, or under 5 if that zero is sharp. The strongest peak of energy loss can lie far higher. Over 8 eV ε₁ often grazes zero, so the plasmon can be many eV wide, and another zero could have counted. Its energy hasn't been tested against measurement."], "values": {"unscreened_plasma_energy_of_free_electrons_eV": 8.64, "least_unscreened_plasma_energy_over_polarisations_eV": 7.76, "polarisation_of_plasmon_and_onset": "in the direction in which the crystal conducts best", "lowest_plasmon_eV": 11.4, "interband_onset_eV": null, "reflectance_percent": {"450 nm": 83, "550 nm": 81, "633 nm": 80, "650 nm": 80}, "permittivity_at_633_nm": {"ε1": -35, "ε2": 35}, "interband_ε2": {"0.5 eV": 58, "0.75 eV": 52, "1 eV": 39, "1.25 eV": 29, "1.5 eV": 36, "2 eV": 31, "3 eV": 8.6, "5 eV": 1.6}, "plasmonic_quality_−ε1/ε2_at_633_nm": 1.0, "colour_CIELAB": {"L*": 92, "a*": 0, "b*": -2, "C*": 2}, "sunlight_absorbed_by_an_opaque_piece_percent": 18, "daylight_through_a_10_nm_film_percent": 11, "width_of_hyperbolic_range_eV": 0.0, "absorption_of_a_small_sphere_in_water_um2_per_um3": {"400 to 700 nm": 5.8, "700 to 1350 nm": 2.4}, "mean_interband_ε2_from_800_to_2500_nm": 42}, "structure": {"cell": {"a": 4.183, "b": 4.271, "c": 5.088, "beta": 113.92}, "sites": [["Zn", "2e", 0.0746, 0.25, 0.1514], ["In", "2e", 0.3656, 0.25, 0.7284]], "relaxed_in": "r²SCAN", "starting_structure": "a calculated one from the Alexandria database"}, "ground_state": {"method": "r²SCAN", "program": "dft", "energy_above_hull_meV_per_atom": 48, "magnetic_order": "none"}, "notes_on_the_results": {"notes": ["The free electrons' plasma energy is 8.64 eV (9.1 along b, 9.0 along a and 7.8 perpendicular to the ab plane). The plasmon is given for light polarised in the direction in which the crystal conducts best. With the transitions between bands, the lowest plasmon lies at 11.40 eV, where that polarisation's ε₁ rises through zero and ε₂, with the free electrons' part, is 0.38.", "Up to 8 eV, the mean ε₂ of the transitions between bands has a local peak of 52 at 1.7 eV. For light polarised in the direction in which the crystal conducts best, the ε₂ of the transitions between bands is already over 1 at 0.3 eV, the lowest energy that is looked at, so no onset is given. A clear window, in which it stays under 1 just above the plasmon, is looked for only where the plasmon lies under 5 eV.", "At 633 nm, depending on the polarisation, the reflectance runs from 77 to 84%, a contrast of 8 points by the unrounded values.", "Between 0.5 and 5 eV, a small sphere of it in water absorbs with its most prominent peak at 1.52 eV, where its cross-section for each volume is 3.9 μm² per μm³ and ε is −14 + 30i for the polarisation that absorbs most. By 5 eV that cross-section has risen further, to 83. The sphere's plasmon needs ε₁ near −3.5 and a small ε₂.", "The remaining notes are on the crystal's structure and ground state.", "The crystal's structure is within 0.1 Å of space group Cmcm.", "Another structure of this formula, one from OQMD in space group P6_3/mmc, lies 25 meV per atom below the crystal."]}, "run_times": {"this_property": ["r²SCAN single point with independent-particle optics (4 atoms, 720 k-points, 360-point k-mesh for the optics, 51 bands, k·p interpolation between the k-points): 67 s on 4 vCPUs (Intel Xeon)."]}}